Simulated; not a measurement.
{"material": "amorphous SiO₂/largely crystalline HfO₂ with an oxide layer of 75% Ac and 25% Y", "family": "dipole layers between amorphous silica and largely crystalline hafnia", "design": {"dopant": "Y", "codopant": "Ac", "share": 75}, "added_cations_1e14_per_cm2": {"Ac": 5.44, "Y": 1.81}, "method": "Learned potentials made this structure. NEP89 quenched the two films, and PET-MAD relaxed them, and then, with every mass set to 25 u, melted the middle of the stack at 5000 K, held it at 3200 K for 4.5 ps, cooled it to 1400 K in 9 ps and then to 100 K, and relaxed it. r²SCAN at 500 eV (PAW, Γ point, dipole correction) then relaxed it for up to 12 steps, towards 0.12 eV/Å. Atoms tagged 0 stayed where the potentials put them, and those tagged 2 moved as one body. The undoped stacks' and crystalline oxides' values were calculated beforehand in the DFT code, with the same PAW files. A threshold shift is the vacuum step of a blank, which is the same stack with a layer of HfO₂, less this stack's.", "check_against_measurements": "This method missed its check: for six elements, differences between mean shifts were 0.32 V off, where 0.25 was allowed and predicting no change gives 0.44. That supports a large change's direction, and not its size. The other quantities are unchecked. No measured shift was compared for Ac. Measured with Y alone, in other stacks: −0.14 V for 0.1 nm of its oxide, and −0.22 V for 0.7 nm (Zheng et al., IEEE Transactions on Electron Devices, 2022).", "limits": "There is no silicon channel, gate metal or fixed charge, and the layer was put at the interface by hand. The potentials have no explicit long-range electrostatics. PET-MAD's energies favour large dipoles more than r²SCAN's do, so it probably exaggerates differences between layers. The slab's free faces can set its gap. The melt's height is fixed by an assumed volume for each oxide, which the added thickness mostly repeats.", "note": "This is one small glass. Its step scatters from glass to glass by 0.6 to 1.2 V, depending on the layer, so only the mean of many is a prediction. A state's shares are as the DFT code divides it among the atoms, and another division would give other shares.", "zero_of_the_shifts": "The blank only adds HfO₂ to HfO₂, which should shift nothing, yet its vacuum step lies 0.26 ± 0.05 V from that of the stack with no layer, for an unknown cause. So the zero of these shifts is unsure by about that much, and those from the blank were mostly more negative than the measured ones.", "threshold_shift_of_all_cells_V": {"mean": -0.555, "standard_error": 0.07, "cells": 128, "mean_from_the_stack_with_no_layer": -0.291}, "r2SCAN": {"vacuum_step_hafnia_less_silica_eV": -0.407, "slab_gap_eV": 3.709, "highest_filled_state_shares": {"O": 0.95, "Si": 0.02, "Hf": 0.0, "Ac": 0.01, "Y": 0.01}, "lowest_empty_state_shares": {"O": 0.61, "Si": 0.07, "Hf": 0.22, "Ac": 0.09, "Y": 0.01}, "threshold_shift_V": -1.384, "largest_force_left_eV_per_angstrom": 0.095, "dopants": {"Ac": {"effective_coordination_number": 5.29, "oxygen_bond_angstrom": 2.496, "share_of_its_oxygens_on_Si": 0.32, "share_of_its_oxygens_on_Hf": 0.75}, "Y": {"effective_coordination_number": 5.05, "oxygen_bond_angstrom": 2.28, "share_of_its_oxygens_on_Si": 0.5, "share_of_its_oxygens_on_Hf": 0.5}}, "Si_O_Si_bridges": 41, "oxygens_on_one_Si": 14, "O_O_bonds": 0}, "structure_from_the_learned_potentials": {"cell_angstrom": [10.5, 10.5, 30.0], "elements": "O O Si O Si O Si O O O O Si O Si O O Si O O O O O O Si O O O O Si O O O Si Si Si O O Si O O Si O Si O O Si Si O O Si O Si Si O Si Si O O O O O O O O O O O Si O O Si Si Hf O O Hf O Hf Hf O O O O O O Hf O Hf O O O O O Hf Hf O Hf Hf O O Hf Hf O O Hf Hf Hf O O Hf O Hf O O O O O O Hf Hf O O O Hf O Hf O O O O O O O O O O O O Hf O O O Hf Hf Ac O Ac O O Y O O O Ac O Ac O O Y Ac O O O Ac", "tags": "11100011000100101010111111001111011110100100110001010000101110011011010122222211221222221121222212211121121121211122221212121121112111112112112111111111111111111111", "positions_angstrom": [[7.426, 8.35, 15.044], [3.742, 5.725, 9.982], [10.098, 4.869, 12.427], [10.055, 2.446, 9.134], [4.059, 4.326, 6.184], [10.076, 6.903, 7.976], [5.073, 6.438, 10.66], [8.108, 9.782, 12.834], [9.13, 8.247, 6.097], [6.52, 6.773, 7.939], [8.006, 0.011, 6.029], [3.804, 10.281, 12.134], [5.602, 4.932, 6.118], [1.937, 6.441, 5.876], [0.624, 7.382, 9.923], [5.473, 0.71, 6.767], [9.033, 0.4, 11.999], [7.048, 4.171, 8.171], [0.516, 4.928, 13.752], [9.766, 10.467, 7.882], [8.861, 0.43, 10.374], [5.533, 7.871, 10.015], [4.047, 0.539, 10.649], [3.27, 1.574, 9.692], [3.932, 3.087, 9.861], [0.246, 3.736, 11.434], [3.003, 5.303, 5.338], [2.064, 6.485, 7.501], [8.034, 9.773, 14.459], [8.627, 4.364, 12.898], [1.609, 4.24, 9.362], [4.649, 6.532, 12.18], [3.913, 1.186, 6.611], [9.529, 6.749, 10.117], [7.468, 4.527, 9.711], [6.252, 3.426, 13.016], [6.274, 6.939, 18.812], [9.46, 9.825, 6.392], [6.35, 5.457, 10.416], [7.665, 1.368, 8.224], [1.809, 9.397, 6.134], [8.252, 7.76, 9.818], [6.841, 5.403, 7.116], [6.835, 9.361, 8.143], [2.625, 9.209, 11.968], [0.748, 3.034, 10.049], [6.793, 7.977, 8.998], [0.389, 10.054, 5.608], [3.007, 0.001, 5.901], [5.982, 4.134, 14.504], [3.948, 2.685, 5.892], [3.225, 4.407, 9.203], [1.074, 7.456, 8.337], [0.328, 6.162, 5.571], [9.141, 1.09, 8.898], [9.542, 6.713, 6.449], [1.971, 10.03, 14.981], [3.537, 4.511, 7.665], [8.416, 1.787, 12.626], [7.58, 3.239, 10.674], [8.928, 5.276, 9.681], [3.166, 1.264, 8.056], [1.465, 8.93, 7.696], [0.022, 0.083, 12.411], [4.154, 0.789, 15.793], [2.218, 7.992, 5.372], [5.042, 9.598, 12.886], [7.677, 3.165, 12.295], [8.254, 5.712, 6.336], [1.756, 1.786, 10.273], [6.946, 0.243, 7.273], [2.929, 0.839, 14.72], [9.829, 8.846, 24.224], [2.826, 2.349, 22.656], [8.075, 4.753, 24.651], [8.078, 0.939, 23.136], [9.824, 2.351, 22.653], [4.577, 0.939, 23.139], [3.79, 2.788, 16.755], [1.303, 3.609, 20.247], [2.826, 7.597, 22.639], [1.078, 9.991, 24.656], [0.798, 9.032, 20.339], [8.081, 9.995, 24.657], [9.828, 5.069, 22.837], [6.328, 8.848, 24.228], [6.326, 10.324, 22.847], [1.079, 6.184, 23.119], [3.867, 4.73, 17.357], [4.48, 8.17, 16.171], [4.574, 9.994, 24.662], [9.87, 6.729, 18.904], [9.833, 7.597, 22.637], [2.828, 3.602, 24.237], [6.327, 3.605, 24.232], [8.075, 2.309, 24.608], [2.806, 2.124, 20.371], [9.826, 3.603, 24.235], [9.829, 10.323, 22.841], [4.753, 6.364, 20.954], [8.7, 10.436, 19.235], [7.997, 5.659, 18.941], [4.579, 2.307, 24.613], [6.494, 4.391, 19.051], [6.167, 7.844, 20.601], [1.078, 0.938, 23.135], [0.798, 5.224, 19.218], [0.949, 6.463, 20.971], [1.077, 7.548, 24.595], [9.839, 7.779, 20.628], [1.078, 4.747, 24.653], [4.642, 5.315, 19.154], [2.889, 6.769, 14.23], [5.594, 2.322, 17.419], [6.328, 5.07, 22.831], [8.08, 7.555, 24.59], [6.323, 2.35, 22.652], [2.829, 5.067, 22.839], [2.586, 8.089, 20.173], [8.078, 6.188, 23.117], [0.827, 4.831, 17.262], [4.579, 4.751, 24.653], [8.017, 6.414, 20.9], [2.827, 8.846, 24.227], [1.111, 1.198, 21.054], [7.371, 1.922, 16.448], [1.073, 2.304, 24.61], [9.533, 9.68, 15.134], [4.501, 3.518, 14.89], [7.207, 0.491, 15.149], [6.329, 7.6, 22.638], [2.672, 6.307, 19.11], [4.128, 3.674, 20.092], [2.137, 2.141, 15.426], [9.322, 2.403, 16.413], [8.035, 8.933, 20.385], [4.581, 7.554, 24.59], [9.344, 4.159, 19.553], [10.088, 2.471, 20.556], [2.827, 10.322, 22.843], [10.098, 1.319, 18.91], [4.412, 1.073, 20.952], [4.578, 6.186, 23.118], [8.992, 7.866, 16.385], [3.204, 4.826, 13.174], [9.453, 9.256, 17.779], [2.465, 6.924, 16.563], [4.538, 8.89, 20.124], [9.882, 6.375, 11.745], [9.776, 4.57, 15.778], [2.562, 8.841, 18.288], [0.053, 7.113, 15.587], [5.75, 5.693, 14.412], [0.881, 8.582, 13.231], [8.333, 1.257, 20.876], [0.534, 0.625, 16.742], [3.279, 1.04, 13.153], [8.374, 5.972, 16.916], [5.145, 7.791, 14.101], [6.214, 2.31, 20.116], [7.212, 3.662, 15.451], [7.215, 0.623, 18.215], [2.881, 1.714, 18.334], [4.654, 9.853, 17.67]]}, "structure_after_r2SCAN": {"cell_angstrom": [10.5, 10.5, 30.0], "elements": "O O Si O Si O Si O O O O Si O Si O O Si O O O O O O Si O O O O Si O O O Si Si Si O O Si O O Si O Si O O Si Si O O Si O Si Si O Si Si O O O O O O O O O O O Si O O Si Si Hf O O Hf O Hf Hf O O O O O O Hf O Hf O O O O O Hf Hf O Hf Hf O O Hf Hf O O Hf Hf Hf O O Hf O Hf O O O O O O Hf Hf O O O Hf O Hf O O O O O O O O O O O O Hf O O O Hf Hf Ac O Ac O O Y O O O Ac O Ac O O Y Ac O O O Ac", "tags": "11100011000100101010111111001111011110100100110001010000101110011011010122222211221222221121222212211121121121211122221212121121112111112112112111111111111111111111", "positions_angstrom": [[7.332, 8.315, 14.876], [3.748, 5.728, 9.938], [10.053, 4.858, 12.383], [10.055, 2.446, 9.134], [4.059, 4.326, 6.184], [10.076, 6.903, 7.976], [5.068, 6.447, 10.635], [8.125, 9.739, 12.697], [9.13, 8.247, 6.097], [6.52, 6.773, 7.939], [8.006, 0.011, 6.029], [3.787, 10.23, 12.031], [5.602, 4.932, 6.118], [1.937, 6.441, 5.876], [0.622, 7.376, 9.915], [5.473, 0.71, 6.767], [9.026, 0.43, 11.968], [7.048, 4.171, 8.171], [0.465, 4.906, 13.696], [9.766, 10.467, 7.882], [8.86, 0.42, 10.344], [5.518, 7.879, 9.986], [4.083, 0.504, 10.561], [3.281, 1.568, 9.684], [3.941, 3.082, 9.848], [0.234, 3.743, 11.398], [3.003, 5.303, 5.338], [2.064, 6.485, 7.501], [7.953, 9.734, 14.318], [8.577, 4.36, 12.83], [1.615, 4.23, 9.348], [4.621, 6.541, 12.131], [3.913, 1.186, 6.611], [9.518, 6.744, 10.089], [7.466, 4.536, 9.701], [6.174, 3.457, 12.894], [6.178, 6.926, 18.625], [9.46, 9.825, 6.392], [6.357, 5.475, 10.399], [7.665, 1.368, 8.224], [1.809, 9.397, 6.134], [8.254, 7.768, 9.798], [6.841, 5.403, 7.116], [6.835, 9.361, 8.143], [2.613, 9.165, 11.81], [0.754, 3.023, 10.04], [6.793, 7.977, 8.998], [0.389, 10.054, 5.608], [3.007, 0.001, 5.901], [5.896, 4.15, 14.392], [3.948, 2.685, 5.892], [3.228, 4.396, 9.202], [1.074, 7.456, 8.337], [0.328, 6.162, 5.571], [9.141, 1.09, 8.898], [9.542, 6.713, 6.449], [1.934, 10.019, 14.868], [3.537, 4.511, 7.665], [8.334, 1.782, 12.59], [7.571, 3.225, 10.618], [8.925, 5.279, 9.635], [3.166, 1.264, 8.056], [1.465, 8.93, 7.696], [0.024, 0.217, 12.391], [4.11, 0.825, 15.61], [2.218, 7.992, 5.372], [5.032, 9.572, 12.783], [7.615, 3.161, 12.241], [8.254, 5.712, 6.336], [1.77, 1.787, 10.268], [6.946, 0.243, 7.273], [2.867, 0.832, 14.564], [9.707, 8.814, 24.022], [2.703, 2.317, 22.454], [7.952, 4.721, 24.449], [7.956, 0.907, 22.934], [9.702, 2.319, 22.451], [4.454, 0.907, 22.937], [3.679, 2.784, 16.58], [1.178, 3.565, 20.039], [2.704, 7.565, 22.437], [0.955, 9.959, 24.454], [0.702, 8.984, 20.25], [7.958, 9.963, 24.455], [9.706, 5.037, 22.634], [6.206, 8.816, 24.026], [6.204, 10.292, 22.645], [0.957, 6.152, 22.917], [3.734, 4.719, 17.179], [4.374, 8.175, 16.092], [4.452, 9.962, 24.46], [9.754, 6.702, 18.703], [9.71, 7.565, 22.434], [2.706, 3.57, 24.035], [6.205, 3.573, 24.03], [7.953, 2.277, 24.406], [2.688, 2.108, 20.166], [9.704, 3.571, 24.033], [9.707, 10.291, 22.639], [4.64, 6.331, 20.767], [8.58, 10.396, 19.063], [7.871, 5.63, 18.748], [4.456, 2.275, 24.41], [6.359, 4.376, 18.827], [6.058, 7.813, 20.404], [0.955, 0.906, 22.933], [0.665, 5.187, 19.037], [0.798, 6.397, 20.792], [0.955, 7.516, 24.393], [9.725, 7.75, 20.427], [0.956, 4.715, 24.451], [4.517, 5.293, 18.954], [2.79, 6.829, 14.082], [5.472, 2.3, 17.268], [6.205, 5.038, 22.629], [7.958, 7.523, 24.388], [6.2, 2.318, 22.45], [2.707, 5.035, 22.637], [2.481, 8.05, 20.021], [7.956, 6.156, 22.915], [0.713, 4.792, 17.095], [4.457, 4.719, 24.451], [7.9, 6.369, 20.715], [2.705, 8.814, 24.025], [0.998, 1.176, 20.865], [7.246, 1.879, 16.276], [0.951, 2.272, 24.407], [9.436, 9.649, 15.019], [4.418, 3.521, 14.746], [7.115, 0.464, 14.96], [6.207, 7.568, 22.436], [2.546, 6.275, 18.955], [3.994, 3.662, 19.9], [2.062, 2.149, 15.224], [9.179, 2.38, 16.287], [7.915, 8.896, 20.226], [4.459, 7.522, 24.388], [9.216, 4.128, 19.373], [9.967, 2.438, 20.358], [2.705, 10.29, 22.641], [9.965, 1.284, 18.74], [4.288, 1.052, 20.75], [4.456, 6.154, 22.916], [8.888, 7.842, 16.235], [3.106, 4.837, 13.074], [9.356, 9.204, 17.657], [2.327, 6.948, 16.437], [4.424, 8.857, 19.984], [9.846, 6.366, 11.708], [9.642, 4.541, 15.64], [2.412, 8.834, 18.168], [-0.066, 7.1, 15.423], [5.681, 5.704, 14.332], [0.825, 8.597, 13.12], [8.218, 1.209, 20.708], [0.462, 0.651, 16.596], [3.237, 1.0, 13.001], [8.258, 5.942, 16.738], [5.038, 7.784, 14.048], [6.118, 2.301, 19.904], [7.115, 3.64, 15.319], [7.112, 0.576, 18.025], [2.733, 1.679, 18.128], [4.515, 9.912, 17.565]]}, "run_times": ["melt and quench of 2 cells with the learned potential PET-MAD, 64 runs (164 atoms): 2,298 to 8,428 s each on 4 vCPUs (AMD EPYC, Intel Xeon).", "r²SCAN relaxation, 128 runs (164 atoms): 363 to 3,059 s each on 16 vCPUs (AMD EPYC, Intel Xeon).", "HSE06 single point, 4 runs (164 atoms): 1,008 to 1,417 s each on 16 vCPUs (AMD EPYC, Intel Xeon)."]}